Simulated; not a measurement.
{"formula": "Y2CoNiSi4", "space_group": "Amm2", "property": "orbital make-up of the electronic states", "method": {"name": "r²SCAN, with Löwdin's projections of the states", "program": "our DFT code", "known_error": "In our tests on 61 crystals, our DFT code and VASP agreed within 0.05 eV on a centre and 1 point on a share nine times in ten, but another choice of orbitals often changes a share by 10 to 60% of itself, and typically moves a centre by 0.1 eV, or by 0.3 for an early metal's d and 0.7 for a metal's p."}, "notes": ["Our DFT code projects the states on free atoms' orbitals, made orthogonal by Löwdin's method, and our own script averages over energy, so counts and shares are approximate.", "A shell's centre is the mean energy of the middle 80% of its filled states, over all its element's atoms, and its marks are the means around their 10% and 90% points. Its count includes its share of the bonds, so a formally empty shell has one too.", "Energies are from the Fermi level, and states are counted down to −12 eV, or −17 for Y 4d and Si 3p. A shell may have gaps between its marks, so its centre is a mean and needn't be a level. Weight in a distant band can pull a mark far out, and the centre too.", "Densities of states are of both spins, and are converged to about 5%, except beside narrow peaks and in dips. Those at the Fermi level are averaged over about 0.1 eV, so beside a steep edge they take in its tail.", "The rest of the states lies in shells that aren't named, such as most elements' outer s, or in no orbital, as between the atoms. Most metals' empty p shells aren't projected on, so their neighbours' counts and shares take in part of that weight.", "The d shell of Y is wide enough to take in part of the neighbours' states, so its weight in the filled states and at the Fermi level can be too high."], "structure": {"cell": {"a": 3.969, "b": 4.017, "c": 16.177}, "sites": [["Y", "2a", 0, 0, 0], ["Y", "2b", 0.5, 0, 0.2149], ["Co", "2a", 0, 0, 0.7886], ["Ni", "2b", 0.5, 0, 0.4299], ["Si", "2a", 0, 0, 0.3567], ["Si", "2a", 0, 0, 0.6513], ["Si", "2b", 0.5, 0, 0.5678], ["Si", "2b", 0.5, 0, 0.8564]], "relaxed_in": "r²SCAN", "starting_structure": "a calculated one from the Open Quantum Materials Database"}, "values": {"filled_shells": {"Y 4d": {"electrons_per_atom": 2.3, "centre_eV": -2.88, "lower_mark_eV": -8.2, "upper_mark_eV": -0.4}, "Co 3d": {"electrons_per_atom": 8.1, "centre_eV": -1.84, "lower_mark_eV": -3.8, "upper_mark_eV": -0.7}, "Ni 3d": {"electrons_per_atom": 8.9, "centre_eV": -2.62, "lower_mark_eV": -4.2, "upper_mark_eV": -1.4}, "Si 3p": {"electrons_per_atom": 2.9, "centre_eV": -3.71, "lower_mark_eV": -7.6, "upper_mark_eV": -1.1}}, "states_at_the_fermi_level_per_eV_per_atom": 0.39, "mean_states_per_eV_per_atom_in_ranges_from_the_fermi_level": {"−1.5 to 0 eV": 0.65, "−0.3 to 0 eV": 0.4, "0 to 0.3 eV": 0.39, "0 to 1.5 eV": 0.29}, "shares_at_the_fermi_level_percent": {"Y 4d": 31, "Si 3p": 26, "Co 3d": 20, "Ni 3d": 10, "the rest": 13}, "states_at_the_fermi_level_per_eV_per_atom_of_its_element": {"Y 4d": 0.48, "Co 3d": 0.62, "Ni 3d": 0.32, "Si 3p": 0.2}}, "ground_state": {"method": "r²SCAN", "program": "our DFT code", "energy_above_hull_meV_per_atom": 0, "magnetic_order": "none"}, "notes_on_the_results": {"notes": ["Within 1.5 eV of the Fermi level the density of states, per eV and atom and averaged over about 0.1 eV, is highest (0.88) at −0.90 eV. Within 1.5 eV of the Fermi level it is lowest (0.20) at +0.90 eV."]}, "run_times": {"this_property": ["Our DFT code, r²SCAN single point with density of states (8 atoms, 9×9×9 k-mesh, 17×17×17 k-mesh for the density of states): 36 s on 16 vCPUs (AMD EPYC)."]}}